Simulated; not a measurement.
{"material": "ZrO2 with La on 12.5% of the cation sites and compensating vacancies on 3.12% of the O sites, with the dopants filling adjacent cation planes in turn, normal to the polar phase's b axis, stress-free", "series": ["ZrO2 with 4 La on cation sites and 2 anion vacancies, in a cell of 32 formula units, stress-free: the dopants' arrangement changes", "ZrO2 with 4 X on cation sites and 2 anion vacancies, in a cell of 32 formula units, with the dopants filling adjacent cation planes in turn, normal to the polar phase's b axis, stress-free: the element X changes", "ZrO2 with 2n La on cation sites and n anion vacancies, in a cell of 32 formula units, with the dopants filling adjacent cation planes in turn, normal to the polar phase's b axis, stress-free: the number n changes"], "method": "Plane-wave PAW DFT in our DFT code, with static nuclei, in a neutral periodic cell of 32 formula units, Zr28La4O62. Structures were searched with the learned potential PET-MAD, which also proposed the steps, and relaxed on r²SCAN+rVV10's forces at the k-point (¼, ¼, ¼). Values in r²SCAN, PBEsol and LDA are each relaxed again in that functional, on its own lattice, and HSE06's are single points on the r²SCAN+rVV10 structures. Energies, gaps and charges are taken on four k-points that include Γ, after a search for lower electronic states, which also tries spin in the main method, and in the others if the gap is narrow. A gap is between the last filled and the first empty level there, a defect's included. The smooth cutoff is centred at 570 eV, or 510 eV in HSE06. The cell's edges are free and its angles held, but for the monoclinic phase's own. The polar phase's long axis is a, its polar and spacer layers alternate along b, and its polar axis is c. Space groups are those of the pure oxides. Each phase was tested for a plateau by relaxing its atoms further, towards 0.001 eV/Å, and then its cell if they moved, and any fall of over 0.5 meV per formula unit was kept. Coordinations are Hoppe's effective ones, with their weighted bond lengths. PET-MAD tried each compensating vacancy or guest anion on each site in turn, separately in each stress-free phase. With several such vacancies that reaches only a few of their arrangements, so a phase's lowest one may lie several to tens of meV per formula unit under the one that is given. The search for the tetragonal phase leans against forms in which Hf and Zr lose their eighth bond, and of two searches for a sevenfold phase, one that keeps it whole is preferred to one that half collapses. Two cells' levels are lined up by the mean electrostatic potential at their O atoms. There is no vibrational, surface or interface energy.", "known_errors": ["The checks against measurements give mean differences, for r²SCAN+rVV10 unless another method is named. Our marks were set beforehand. A value's is in brackets, and changes between compositions or stresses have to be within 50% of their size, with 80% going the right way.", "The polar phase's lattice constants, against measured ones of HfO2 with Ce, Y or Zr and of ZrO2: 0.6% off on 16 values (mark 1%). This met our marks.", "The HSE06 gap, against a film of Hf0.5Zr0.5O2: 6% too high on 1 value (mark 10%). This met our marks.", "The tetragonal phase's energy over the monoclinic's at 0 K, against the heats of that change in hot HfO2 and ZrO2: 28% too high on 2 values (mark 30%); the change is 98% off. This missed our marks.", "Whether the dopants with which one lab found a high remanent polarisation (Y, La, Sr, Ba, Nd, Sm and Er) favour polar over monoclinic HfO2, at 6.25%, more than those with a low one (Al, Ga, In, Mg, Co and Ni): 42 of 42 pairs go the right way. This met our marks. The order within either group wasn't tested.", "Which way HfO2's phases move with more Y, Sr, Ba, Mg or Ce, against experiment: 5 of 6 go the right way. This met our marks. The wrong one is Mg's.", "Other dopants weren't checked, nor the effects of vacancies or strain.", "VASP's r²SCAN+rVV10 differs by 6% on 23 energies (of 36 meV per formula unit on average).", "In undoped crystals, on 33 energies (of 47 meV per formula unit on average), the differences from the RPA are 6% for r²SCAN+rVV10, 33% for r²SCAN, 13% for PBEsol, 35% for LDA and 50% for HSE06.", "A doped cell's stress-free phases are searched twice, the second time harder. So a lower form may remain.", "Another quasi-random arrangement of the dopants changed 84 energies between phases by 24% on average, and 28 meV per formula unit at most."], "doubts": ["Some of these results are doubtful; see the notes after them."], "energy_over_the_polar_phase_meV_per_formula_unit": {"monoclinic (P2₁/c)": {"PBEsol": -15.8, "LDA": -2.5, "HSE06": -28.2, "methods_agree_on_the_sign": "yes among these, but the polar phase isn't kept in r²SCAN"}, "antipolar orthorhombic (Pbca)": {"r²SCAN+rVV10": -7.8, "PBEsol": -5.8, "LDA": -6.3, "HSE06": -2.2, "methods_agree_on_the_sign": "yes among these, but the polar phase isn't kept in r²SCAN"}, "tetragonal (P4₂/nmc)": {"r²SCAN+rVV10": -37.7, "PBEsol": -34.9, "LDA": -45.1, "HSE06": -30.8, "methods_agree_on_the_sign": "yes among these, but the polar phase isn't kept in r²SCAN"}}, "lowest_of_these": {"r²SCAN+rVV10": "tetragonal", "PBEsol": "tetragonal", "LDA": "tetragonal", "HSE06": "tetragonal"}, "changes": {"from": "ZrO2 with La on 12.5% of the cation sites and compensating vacancies on 3.12% of the O sites, stress-free", "the polar phase's own energy, in meV per formula unit": {"methods_agree_on_the_sign": "yes among these, but the polar phase isn't kept in r²SCAN"}, "the monoclinic (P2₁/c) phase's energy over the polar phase's, in meV per formula unit": {"methods_agree_on_the_sign": "yes among these, but the polar phase isn't kept in r²SCAN", "note": "In the other case a cell that this rests on has partly collapsed towards another phase or variant."}, "the antipolar orthorhombic (Pbca) phase's energy over the polar phase's, in meV per formula unit": {"methods_agree_on_the_sign": "yes among these, but the polar phase isn't kept in r²SCAN, and there is no value in LDA", "note": "In the other case a cell that this rests on has partly collapsed towards another phase or variant. Its record lists a further doubt on this."}, "the tetragonal (P4₂/nmc) phase's energy over the polar phase's, in meV per formula unit": {"LDA": -0.3, "methods_agree_on_the_sign": "too close to tell among these, but the polar phase isn't kept in r²SCAN", "note": "In the other case a cell that this rests on has partly collapsed towards another phase or variant."}, "the polar phase's gap, in eV": {"r²SCAN+rVV10": -0.18, "PBEsol": -0.06, "LDA": -0.05, "HSE06": -0.15, "methods_agree_on_the_sign": "yes among these, but the polar phase isn't kept in r²SCAN", "note": "In the other case a cell that this rests on has partly collapsed towards another phase or variant."}, "the polar phase's last filled and first empty levels, in eV": {"HSE06": [0.05, -0.1]}}, "phases": {"polar orthorhombic (Pca2₁)": {"search": "PET-MAD relaxed 267 starts, of which 169 kept this phase, and r²SCAN+rVV10 refined 17.", "r²SCAN+rVV10": {"a_b_c_A": [5.3, 5.149, 5.163], "volume_per_cation_site_A3": 35.22, "by_element": {"La": {"coordination": 6.9, "bond_A": 2.401, "bader_charge_e": 2.13}, "Zr": {"bond_A": 2.144, "bader_charge_e": 2.68}, "O": {"coordination": 3.3, "bond_A": 2.159, "bader_charge_e": -1.35}}, "mean_anion_shifts_from_fluorite_A": {"tetragonal_along_a": 0.318, "polar_along_c": 0.241, "antipolar_along_c": 0.235}, "rms_shift_from_the_pure_phase_A": 0.23}, "PBEsol": {"a_b_c_A": [5.283, 5.137, 5.149]}, "LDA": {"a_b_c_A": [5.232, 5.103, 5.108]}, "gap_eV": {"r²SCAN+rVV10": 3.87, "PBEsol": 3.51, "LDA": 3.49, "HSE06": 5.01}, "lowest_sites_found": [{"what": "anion vacancy", "bonded_sites": ["La", "La", "Zr"], "nearest_dopant_A": 2.2, "nearest_vacancy_A": 3.0}, {"what": "anion vacancy", "bonded_sites": ["La", "Zr", "Zr"], "nearest_dopant_A": 2.1, "nearest_vacancy_A": 3.0}]}, "monoclinic (P2₁/c)": {"search": "PET-MAD relaxed 251 starts, of which 182 kept this phase, and r²SCAN+rVV10 refined 18.", "r²SCAN+rVV10": {"a_b_c_A": [5.345, 5.211, 5.248], "angles_deg": [90.0, 90.0, 97.3], "volume_per_cation_site_A3": 36.25, "by_element": {"La": {"coordination": 6.2, "bond_A": 2.387, "bader_charge_e": 2.13}, "Zr": {"bond_A": 2.139, "bader_charge_e": 2.67}, "O": {"coordination": 3.3, "bond_A": 2.153, "bader_charge_e": -1.34}}}, "r²SCAN": {"a_b_c_A": [5.372, 5.232, 5.249], "angles_deg": [90.0, 90.0, 97.4]}, "PBEsol": {"a_b_c_A": [5.33, 5.204, 5.236], "angles_deg": [90.0, 90.0, 97.7]}, "LDA": {"a_b_c_A": [5.276, 5.162, 5.204], "angles_deg": [90.0, 90.0, 97.6]}, "gap_eV": {"r²SCAN+rVV10": 3.76, "r²SCAN": 3.87, "PBEsol": 3.41, "LDA": 3.33, "HSE06": 4.87}, "last_filled_and_first_empty_levels'_shifts_from_the_polar_phase_eV": {"HSE06": [-0.08, -0.22]}, "lowest_sites_found": [{"what": "anion vacancy", "bonded_sites": ["La", "La", "Zr"], "nearest_dopant_A": 2.0, "nearest_vacancy_A": 4.0}, {"what": "anion vacancy", "bonded_sites": ["La", "Zr", "Zr"], "nearest_dopant_A": 2.1, "nearest_vacancy_A": 4.0}]}, "antipolar orthorhombic (Pbca)": {"search": "PET-MAD relaxed 203 starts, of which 187 kept this phase, and r²SCAN+rVV10 refined 18.", "r²SCAN+rVV10": {"a_b_c_A": [5.296, 5.121, 5.164], "volume_per_cation_site_A3": 35.02, "by_element": {"La": {"coordination": 6.8, "bond_A": 2.402, "bader_charge_e": 2.13}, "Zr": {"bond_A": 2.147, "bader_charge_e": 2.68}, "O": {"coordination": 3.3, "bond_A": 2.159, "bader_charge_e": -1.35}}}, "r²SCAN": {"a_b_c_A": [5.307, 5.136, 5.179]}, "PBEsol": {"a_b_c_A": [5.279, 5.112, 5.151]}, "LDA": {"a_b_c_A": [5.238, 5.075, 5.109]}, "gap_eV": {"r²SCAN+rVV10": 3.73, "r²SCAN": 3.81, "PBEsol": 3.4, "LDA": 3.33, "HSE06": 4.88}, "last_filled_and_first_empty_levels'_shifts_from_the_polar_phase_eV": {"HSE06": [0.02, -0.12]}, "lowest_sites_found": [{"what": "anion vacancy", "bonded_sites": ["La", "La", "Zr"], "nearest_dopant_A": 2.2, "nearest_vacancy_A": 3.0}, {"what": "anion vacancy", "bonded_sites": ["La", "Zr", "Zr"], "nearest_dopant_A": 2.1, "nearest_vacancy_A": 3.0}]}, "tetragonal (P4₂/nmc)": {"search": "PET-MAD relaxed 283 starts, of which 213 kept this phase, and r²SCAN+rVV10 refined 18.", "r²SCAN+rVV10": {"a_b_c_A": [5.206, 5.181, 5.161], "volume_per_cation_site_A3": 34.8, "by_element": {"La": {"bond_A": 2.451, "bader_charge_e": 2.15}, "Zr": {"bond_A": 2.149, "bader_charge_e": 2.68}, "O": {"coordination": 3.3, "bond_A": 2.166, "bader_charge_e": -1.35}}, "rms_shift_from_the_pure_phase_A": 0.42, "share_of_Hf_and_Zr_with_eight_bonds_of_those_that_vacancies_allow": 0.29}, "r²SCAN": {"a_b_c_A": [5.223, 5.194, 5.173]}, "PBEsol": {"a_b_c_A": [5.188, 5.166, 5.147]}, "LDA": {"a_b_c_A": [5.141, 5.126, 5.108]}, "gap_eV": {"r²SCAN+rVV10": 4.2, "r²SCAN": 4.22, "PBEsol": 3.7, "LDA": 3.7, "HSE06": 5.33}, "last_filled_and_first_empty_levels'_shifts_from_the_polar_phase_eV": {"HSE06": [-0.11, 0.2]}, "lowest_sites_found": [{"what": "anion vacancy", "bonded_sites": ["La", "La", "Zr", "Zr"], "nearest_dopant_A": 2.1}, {"what": "anion vacancy", "bonded_sites": ["La", "Zr", "Zr", "Zr"], "nearest_dopant_A": 2.1}]}, "non-polar orthorhombic (Pbcn)": {"search": "PET-MAD relaxed 395 starts, of which 30 kept this phase, and r²SCAN+rVV10 refined 7.", "not_found": "In r²SCAN+rVV10 it relaxed to a structure nearer to the tetragonal phase. It ended 0.23 Å rms from the pure tetragonal phase, with 1 atom over 0.7 Å from its sites, and 16% of the way to the polar phase. That end lies at +7.7 meV per formula unit from the polar phase."}}, "r²SCAN+rVV10_structure_of_the_polar_phase": {"cell_A": [[10.6, 0.0, 0.0], [0.0, 10.299, 0.0], [0.0, 0.0, 10.325]], "fractional_positions": {"La": "0.0024 0.9986 0.0123; 0.0005 0.0019 0.4823; 0.2456 0.0048 0.7524; 0.7504 0.9947 0.7508", "Zr": "0.9839 0.2544 0.2527; 0.9910 0.2466 0.7517; 0.0166 0.5036 0.0015; 0.0198 0.5141 0.5003; 0.9911 0.7325 0.2377; 0.9756 0.7103 0.7520; 0.2406 0.0164 0.2584; 0.2631 0.2443 0.0019; 0.2612 0.2453 0.5023; 0.2393 0.5113 0.2501; 0.2370 0.5057 0.7513; 0.2705 0.7428 0.9954; 0.2737 0.7419 0.4962; 0.5134 0.0157 0.0025; 0.5177 0.0147 0.4971; 0.4848 0.2466 0.2503; 0.4894 0.2438 0.7522; 0.5139 0.5090 0.0027; 0.5132 0.5055 0.4963; 0.4858 0.7490 0.2470; 0.4848 0.7348 0.7445; 0.7345 0.0186 0.2414; 0.7651 0.2498 0.9997; 0.7627 0.2488 0.5071; 0.7343 0.5140 0.2520; 0.7301 0.5000 0.7513; 0.7609 0.7405 0.9982; 0.7471 0.7399 0.5084", "O": "0.1414 0.1439 0.1321; 0.1235 0.1655 0.3695; 0.1295 0.1528 0.6217; 0.1215 0.1603 0.8789; 0.0721 0.4173 0.1808; 0.1875 0.4209 0.4335; 0.0677 0.4207 0.6772; 0.1863 0.4125 0.9322; 0.1357 0.6516 0.1248; 0.1139 0.6511 0.3753; 0.1332 0.6581 0.6263; 0.1109 0.6302 0.8747; 0.0620 0.9144 0.2414; 0.2013 0.9142 0.4498; 0.1587 0.8736 0.9150; 0.3859 0.1134 0.1322; 0.3657 0.1133 0.3787; 0.3982 0.1153 0.6198; 0.3741 0.1200 0.8862; 0.3207 0.3502 0.1793; 0.4322 0.3448 0.4259; 0.3150 0.3390 0.6839; 0.4320 0.3520 0.9278; 0.3859 0.6128 0.1240; 0.3682 0.6116 0.3708; 0.3843 0.5954 0.6230; 0.3659 0.6113 0.8722; 0.3170 0.8522 0.1662; 0.4403 0.8488 0.4144; 0.3370 0.8277 0.6611; 0.4217 0.8563 0.9091; 0.6306 0.1534 0.1243; 0.6116 0.1385 0.3707; 0.6319 0.1477 0.6175; 0.6136 0.1472 0.8793; 0.5697 0.4157 0.1810; 0.6839 0.4148 0.4259; 0.5676 0.4048 0.6733; 0.6782 0.4114 0.9275; 0.6368 0.6496 0.1309; 0.6114 0.6469 0.3788; 0.6319 0.6332 0.6295; 0.6133 0.6450 0.8790; 0.5698 0.9156 0.1837; 0.7235 0.9093 0.4136; 0.5896 0.8758 0.6385; 0.6667 0.9034 0.9481; 0.8733 0.1295 0.1348; 0.8549 0.1341 0.3686; 0.8889 0.1291 0.6234; 0.8682 0.1308 0.8789; 0.8213 0.3621 0.1709; 0.9305 0.3640 0.4205; 0.8182 0.3466 0.6792; 0.9322 0.3520 0.9265; 0.8842 0.6121 0.1194; 0.8662 0.6457 0.3736; 0.8721 0.5963 0.6230; 0.8629 0.5992 0.8738; 0.8373 0.8575 0.1537; 0.8923 0.8413 0.6140; 0.8958 0.8407 0.8755"}}, "notes_on_the_results": {"doubts": ["In r²SCAN, the polar phase distorted past our own limits for counting it as that phase, or changed its variant. It ended 0.37 Å rms from the pure polar phase, with 9 atoms over 0.7 Å from its sites, and 45% of the way to the antipolar phase.", "The cell that is listed as tetragonal is so only on average. It has distorted with the cell's own period, and only 29% of the Hf and Zr that could have eight bonds keep them. An undistorted tetragonal phase would lie higher."]}, "run_times": ["one phase's search with PET-MAD, and its r²SCAN+rVV10 relaxations in our DFT code, 10 runs (94 atoms): 1,027 to 6,387 s each on 8 vCPUs (AMD EPYC, Intel Xeon).", "tighter r²SCAN+rVV10 relaxations of the phases in our DFT code, 4 runs (94 atoms): 69 to 174 s each on 8 vCPUs (AMD EPYC, Intel Xeon).", "r²SCAN+rVV10 single points in our DFT code, with a search for lower electronic states and Bader charges (94 atoms): 2,365 s on 8 vCPUs (Intel Xeon).", "the phases, bands and saddle relaxed again in r²SCAN, in our DFT code, with steps from PET-MAD (94 atoms): 1,619 s on 8 vCPUs (Intel Xeon).", "tighter r²SCAN relaxations of the phases in our DFT code (94 atoms): 464 s on 8 vCPUs (AMD EPYC).", "r²SCAN single points in our DFT code, with a search for lower electronic states (94 atoms): 283 s on 8 vCPUs (Intel Xeon).", "the phases, bands and saddle relaxed again in PBEsol, in our DFT code, with steps from PET-MAD (94 atoms): 844 s on 8 vCPUs (Intel Xeon).", "tighter PBEsol relaxations of the phases in our DFT code (94 atoms): 486 s on 8 vCPUs (Intel Xeon).", "PBEsol single points in our DFT code, with a search for lower electronic states (94 atoms): 379 s on 8 vCPUs (Intel Xeon).", "the phases, bands and saddle relaxed again in LDA, in our DFT code, with steps from PET-MAD (94 atoms): 1,449 s on 8 vCPUs (Intel Xeon).", "tighter LDA relaxations of the phases in our DFT code (94 atoms): 262 s on 8 vCPUs (AMD EPYC).", "LDA single points in our DFT code, with a search for lower electronic states (94 atoms): 119 s on 8 vCPUs (Intel Xeon).", "HSE06 single points in our DFT code, with a search for lower electronic states (94 atoms): 2,242 s on 16 vCPUs (AMD EPYC).", "HSE06 single points in our DFT code, with a search for lower electronic states (94 atoms): 13 s on one H100."]}